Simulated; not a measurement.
{"material": "amorphous B₅₇N₃₈H₅ at 3.420 g/cm³", "nominal_atomic_percent": {"B": 57.0, "H": 5.0, "N": 38.0}, "how_its_cells_were_made": "Learned potentials (NEPs) cooled 6 melts of about 103 atoms (starting temperature 4000 K) at 35 to 560 K/ps, at the stated density. Of several coolings of each, the amorphous one of lowest energy was annealed by the learned potential PET-MAD. The amorphous ones were 5 from NEP89. VASP, in r²SCAN+rVV10 without spin, then relaxed each glass's atoms at 0 K. Springs hindered gas molecules from forming while it was hot. The density is an input. So fast a quench leaves far more dangling bonds than a real film has, and the composition may really crystallise or unmix.", "remarks": ["Some of these results are doubtful; see the notes after them."], "cell": "Number 1 of 5. One cell's values scatter about the glass's.", "atoms_in_the_cell": {"B": 58, "H": 5, "N": 39}, "structure": {"method": "A learned potential's quench, last relaxed in r²SCAN+rVV10 by our DFT code.", "cubic_cell_side_angstrom": 8.302, "positions_angstrom": {"B": [[7.4, 3.23, 1.01], [0.48, 4.33, 5.08], [2.76, 2.26, 1.74], [7.46, 7.04, 0.96], [6.72, 1.03, 6.17], [3.51, 4.58, 1.03], [3.71, 3.0, 7.68], [8.14, 3.24, 4.02], [5.74, 1.94, 7.77], [2.72, 0.74, 3.63], [0.76, 1.76, 2.07], [5.62, 6.94, 2.66], [5.7, 5.1, 1.86], [1.92, 4.51, 3.72], [2.25, 8.11, 1.39], [1.52, 7.24, 3.92], [0.67, 3.94, 2.75], [4.07, 3.14, 3.59], [1.05, 2.35, 6.44], [4.54, 5.11, 4.27], [8.23, 5.19, 8.18], [7.29, 7.77, 4.47], [7.28, 3.69, 6.82], [2.34, 6.67, 0.47], [0.65, 6.35, 1.1], [7.68, 4.74, 3.85], [8.23, 5.84, 4.92], [1.06, 6.05, 7.87], [8.18, 7.01, 6.93], [4.93, 7.58, 5.0], [3.47, 1.88, 5.57], [1.55, 5.67, 4.89], [1.5, 5.42, 2.33], [2.33, 8.12, 6.1], [3.42, 6.22, 6.42], [5.83, 7.29, 7.36], [7.98, 6.01, 2.82], [5.98, 6.03, 6.22], [5.28, 1.03, 3.56], [6.72, 1.27, 1.66], [1.41, 2.79, 4.02], [8.2, 8.25, 2.17], [7.54, 0.79, 7.74], [4.51, 0.48, 1.23], [7.41, 1.8, 3.99], [5.7, 4.37, 8.0], [2.96, 3.87, 5.55], [1.75, 2.95, 0.62], [4.75, 0.53, 7.22], [1.61, 4.62, 7.28], [0.15, 0.97, 6.3], [4.7, 6.7, 0.15], [2.96, 1.57, 7.86], [5.42, 3.45, 5.76], [6.54, 3.7, 3.53], [0.8, 0.73, 8.08], [3.64, 6.63, 2.38], [5.1, 2.84, 1.55]], "H": [[6.06, 1.8, 4.08], [3.9, 7.98, 4.72], [1.07, 0.78, 4.8], [2.84, 7.11, 5.71], [7.02, 8.1, 1.57]], "N": [[2.64, 4.0, 8.23], [3.28, 4.25, 4.16], [1.03, 8.05, 6.84], [6.27, 3.65, 2.05], [3.83, 3.28, 2.08], [6.95, 1.8, 0.37], [6.76, 6.17, 1.95], [7.63, 0.78, 5.01], [5.04, 3.06, 0.05], [7.36, 6.69, 5.63], [4.67, 6.14, 5.44], [6.38, 2.46, 6.41], [2.4, 5.18, 6.09], [2.11, 2.6, 5.38], [4.05, 3.16, 6.21], [0.5, 3.16, 1.49], [6.08, 4.59, 6.5], [5.86, 7.89, 3.8], [3.2, 0.94, 0.97], [0.04, 7.38, 3.37], [4.91, 5.22, 0.6], [3.42, 6.7, 7.77], [5.35, 1.36, 2.05], [5.6, 0.0, 6.19], [2.76, 5.67, 1.64], [1.87, 0.18, 4.72], [7.22, 4.22, 8.28], [4.78, 5.76, 3.0], [0.93, 0.49, 1.28], [3.36, 0.77, 6.64], [1.53, 1.97, 7.82], [4.69, 7.4, 1.54], [3.97, 1.6, 4.1], [7.73, 1.32, 2.66], [7.17, 7.6, 7.93], [0.44, 3.76, 6.47], [5.33, 3.72, 4.29], [1.92, 1.82, 2.97], [2.66, 7.68, 2.86]]}}, "density": {"method": "It's an input.", "g_per_cm3": 3.42}, "pressure": {"method": "The static pressure at that density, in r²SCAN+rVV10 by our DFT code.", "known_error": "It was within 1.5 GPa of VASP's in 19 films. It depends on the quench, and isn't a prediction of a deposited film's stress.", "caution": "Some of these results are doubtful; see the notes after them.", "gpa": 45.7, "notes_on_the_results": {"caution": ["At this density the quenched network is strongly compressed, so the values below aren't those of a film that is free of stress."]}}, "thermal_conductivity": {"method": "Calculated by the harmonic theory of Allen and Feldman, in r²SCAN+rVV10 without spin, by our plane-wave PAW DFT code. That relaxed the cell's atoms again at its volume, to 0.003 eV/Å, and found its force constants by perturbation theory, at 500 eV and the k-point (¼, ¼, ¼). They were interpolated to 4×4×4 wavevectors, with the long-ranged forces of the Born charges. A mode's diffusivity sums its couplings to the others by the heat flux, and we gave that sum's delta function a Gaussian's standard deviation of 2.8 meV, which is four spacings of the lower half of the modes. The modes have Bose–Einstein statistics, and the structure is frozen at every temperature. Anharmonicity, the long free paths of sound waves, any electrons' heat and a film's interfaces are left out.", "known_error": "It failed its check, and can read far too low. For 17 films of silicon nitride, silicon and carbon at room temperature, it gave a median 0.7 of the measured value, and 0.4 to 1.0 for eight in ten. It told them apart no better than one constant does. Hydrogenated silicon came out at a third of the measured value, and a bulk diamond-like carbon at under a tenth. Three carbon films read 0.8 to 1.5 at room temperature, and 0.4 to 0.9 at 100 K.", "cautions": ["Some of these results are doubtful; see the notes after them."], "at_300_k_w_per_m_k": 2.34, "along_x_y_and_z_at_300_k_w_per_m_k": [2.39, 2.2, 2.43], "by_temperature_w_per_m_k": {"100 K": 0.474, "150 K": 0.961, "200 K": 1.47, "250 K": 1.94, "300 K": 2.34, "400 K": 2.94, "500 K": 3.34, "600 K": 3.61}, "notes_on_the_results": {"cautions": ["In this cell, halving or doubling the Gaussian changes the value at 300 K by 15%.", "In this cell, halving or doubling the Gaussian changes the value at 100 K by 47%."]}}, "dielectric_response": {"method": "Perturbation theory in r²SCAN+rVV10 by our DFT code, on a shifted 2×2×2 mesh, with the ions' part from the harmonic modes at Γ. One soft mode can dominate that part in a cell.", "known_error": "These weren't checked against measurements, and defect levels in a quenched cell's gap can inflate them. In 16 cells the electronic constant was a median 7% above that of a method in VASP, and the static one 11%.", "electronic_dielectric_constant": 6.74, "static_dielectric_constant": 10.4, "mean_born_charges_e": {"B": 1.45, "H": -0.34, "N": -2.11}}, "notes_on_the_results": {"remarks": ["1 of the 6 melts ended with crystallites or stacked layers, and is left out."]}, "run_times": ["r²SCAN+rVV10 relaxation, perturbation theory with a field and Allen–Feldman sums in our DFT code (102 atoms): 324 s on 16 vCPUs (AMD EPYC)."]}